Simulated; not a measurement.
{"formula": "C18H10Cl6N4", "space_group": "C2/c", "property": "orbital make-up of the electronic states", "method": {"name": "r²SCAN+rVV10, with Löwdin's projections of the states", "program": "our DFT code", "known_error": "In our tests on 61 crystals, our DFT code and VASP agreed within 0.05 eV on a centre and 1 point on a share nine times in ten, but another choice of orbitals often changes a share by 10 to 60% of itself, and typically moves a centre by 0.1 eV, or by 0.3 for an early metal's d and 0.7 for a metal's p."}, "notes": ["Our DFT code projects the states on free atoms' orbitals, made orthogonal by Löwdin's method, and our own script averages over energy, so counts and shares are approximate.", "A shell's centre is the mean energy of the middle 80% of its filled states, over all its element's atoms, and its marks are the means around their 10% and 90% points. Its count includes its share of the bonds, so a formally empty shell has one too.", "Energies are from the valence-band top, and states are counted down to −12 eV. A shell may have gaps between its marks, so its centre is a mean and needn't be a level. Weight in a distant band can pull a mark far out, and the centre too.", "The shares of the highest filled and the lowest empty state are means over any states that are degenerate with them. Those within 0.3 eV can differ, since a flatter band nearby can outweigh that state.", "The rest of the states lies in shells that aren't named, such as most elements' outer s, or in no orbital, as between the atoms."], "caution": "Some of these results are doubtful; see the notes after them.", "values": {"filled_shells": {"C 2p": {"electrons_per_atom": 2.6, "centre_eV": -5.46, "lower_mark_eV": -9.5, "upper_mark_eV": -1.5}, "H 1s": {"electrons_per_atom": 0.7, "centre_eV": -6.28, "lower_mark_eV": -10.4, "upper_mark_eV": -3.1}, "N 2p": {"electrons_per_atom": 3.5, "centre_eV": -3.64, "lower_mark_eV": -9.0, "upper_mark_eV": -0.8}, "Cl 3p": {"electrons_per_atom": 5.1, "centre_eV": -3.45, "lower_mark_eV": -6.9, "upper_mark_eV": -2.1}}, "shares_within_0.3_eV_of_the_valence_band_top_percent": {"C 2p": 76, "N 2p": 22, "Cl 3p": 1, "the rest": 1}, "shares_within_0.3_eV_of_the_conduction_band_bottom_percent": {"C 2p": 65, "N 2p": 32, "the rest": 2}, "shares_of_the_highest_filled_state_percent": {"C 2p": 78, "N 2p": 21, "Cl 3p": 1, "the rest": 1}, "shares_of_the_lowest_empty_state_percent": {"C 2p": 66, "N 2p": 31, "the rest": 2}}, "structure": {"cell": {"a": 18.112, "b": 5.519, "c": 18.988, "beta": 98.38}, "sites": [["C", "8f", 0.0002, 0.179, 0.4444], ["C", "8f", 0.0507, 0.3355, 0.3501], ["C", "8f", 0.0547, 0.007, 0.9542], ["C", "8f", 0.0565, 0.1865, 0.0078], ["C", "8f", 0.1069, 0.1659, 0.3553], ["C", "8f", 0.1101, 0.0129, 0.9086], ["C", "8f", 0.1403, 0.331, 0.6548], ["C", "8f", 0.1603, 0.3618, 0.9734], ["C", "8f", 0.1643, 0.1972, 0.9196], ["H", "8f", 0.047, 0.4757, 0.3096], ["H", "8f", 0.1037, 0.4395, 0.6163], ["H", "8f", 0.1481, 0.17, 0.3194], ["H", "8f", 0.2009, 0.5072, 0.9833], ["H", "8f", 0.2077, 0.2091, 0.8861], ["N", "8f", 0.0017, 0.3444, 0.1063], ["N", "8f", 0.1079, 0.3589, 0.0168], ["Cl", "8f", 0.0844, 0.1536, 0.7041], ["Cl", "8f", 0.1961, 0.1445, 0.6074], ["Cl", "8f", 0.1975, 0.4681, 0.2119]], "relaxed_in": "r²SCAN+rVV10", "starting_structure": "a measured one from the Crystallography Open Database"}, "ground_state": {"method": "r²SCAN+rVV10", "program": "our DFT code", "energy_above_hull_meV_per_atom": 277, "magnetic_order": "none"}, "notes_on_the_results": {"notes": ["What a shell has below the lowest energy that is counted, as in the 2s bands of N, O and F, is left out, so its count can be short. That limit may run through a band here, so the marks and centres of H 1s may depend on it.", "The remaining notes are on the crystal's structure and ground state.", "In our tests on crystals of molecules, so narrow a gap in r²SCAN+rVV10 was typically 25 to 40% narrower than HSE06's, which may itself be too narrow."]}, "run_times": {"this_property": ["Our DFT code, r²SCAN+rVV10 single point with density of states (76 atoms, 75 k-points, 363-point k-mesh for the density of states): 6.2 min on 16 vCPUs (Intel Xeon)."]}}